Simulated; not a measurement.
{"what": "the O 1s and Si 2p XPS lines at a defect", "defect": "interstitial H", "place": "5.6 Å into the amorphous SiO₂ from interface 1, Si(001) under SiO₂", "stack": "SiO₂ on Si(001) (model 3)", "series": ["XPS lines: interstitial H beside site 153 in a stack of SiO₂ on Si(001) (model 3), and in stacks of the same bonding, by the channel's share of Ge", "XPS lines: interstitial H beside site 153 in a stack of SiO₂ on Si(001) (model 3), and in stacks of the same bonding, by the stack's biaxial strain"], "model": "The clean cell has 208 atoms and is 10.9 × 10.9 Å in the plane. It repeats 18 Å of Si and 12 Å of amorphous SiO₂, with no vacuum. In the plane the Si has r²SCAN's lattice constant (a = 5.444 Å). The film is one small, fully bonded network of about 2.2 g/cm³, which stands in for the glass. The channel's atoms with one, two and three bonds to O number 2, 5 and 2 at interface 1, and 2, 5 and 0 at interface 2. The cell is one of 48 networks that were annealed by switching bonds under a model of springs, with six H atoms on chosen sorts of site. The learned potential PET-MAD relaxed the lowest, and r²SCAN chose among eight for a low energy, a clean gap, a small field in the channel and a usual density. The cell was aged until 47 anneals and pushes with PET-MAD proposed nothing that r²SCAN put 0.01 eV lower. r²SCAN then relaxed its atoms and its period. A real interface has many local structures, and this is only one. The disorder of so small a cell leaves a built-in field of about 0.5 V/nm in the film, in HSE06, which shifts its levels with depth.", "method": "XPS binding energies by ΔSCF in VASP 6.6.1, with plane waves to 420 eV and PAW potentials, in the screened hybrid HSE06, the meta-GGA r²SCAN and the GGA PBEsol, each self-consistent. A binding energy is the total energy with one core electron taken from one atom, less the ground state's, with the atoms held. The valence electrons relax about the hole. The hole is spherical and has no spin, and the other core electrons are frozen, so there are no multiplets, spin–orbit splittings, satellites or widths. The structures were relaxed beforehand in our DFT code's HSE06. The runs have the one k-point (¼, ¼, ¼). The electron leaves the cell, and the hole's periodic images are removed by this study's own solution of Komsa and Pasquarello's model, with the layers' calculated optical permittivities. That leaves a lone hole at its nearest interface, with the thick layer on each side going on for ever, and with any layer of under 8.5 Å between them as it is. No layer has free carriers. The defect has the lowest form that a search found near its site, from starts that were built by rule or proposed by learned potentials. It's named as it was built, and its bonds show what it became. Only a few of the added and near atoms have a hole. Most near ones were picked for a bond to an added atom or for the largest change of their potential in our DFT code, so they aren't typical. Each charge has the spin that a search for lower electronic states found in our DFT code, and keeps it with the hole. Of the charges that stayed at the defect, those given are up to three that HSE06 has lowest as the Fermi level crosses the gap of Si, with the one at its top, and the neutral one of a bare O vacancy. None under −4 was tried, and those over +4 only for some impurities and added protons. The defect's own images are removed by that model too, with static permittivities, and its cell is lined up with the clean stack at the far atoms. The PAW files are H, O and Si_GW. VASP's warning from BRMIX comes once, as a charged cell's run starts from neutral atoms' densities, and is harmless there. Where mixing didn't settle, a run went on by direct minimisation, and any error from FEXCP is that first try's.", "known_errors": "Against measurements, this study's HSE06 values (r²SCAN's at metals) were off on average by 0.32 eV (28.4%) in 55 shifts of atoms at interfaces or defects (with the right sign in 50 of the 51 of 0.3 eV or more), 0.33 eV (12.1%) in 16 shifts between layers (with the right sign in 16 of the 16 of 0.3 eV or more) and 0.42 eV (42% of a typical shift of 1 eV) in 38 lines counted from another element's or from a metal's Fermi level. Our marks are 25% with nine right signs in ten for each of the first two groups, and 0.5 eV for the third. By those, the first misses. Without GeO₂'s values, whose miss led us to change Ge's PAW file, the first group was 0.29 eV (26.6%) off, and the first misses. 49 more measured values have no calculated one. A measured peak's assignment to a bonding is itself often inferred, and some were measured on another shell, as Ga's and Ge's 3d. Of the shifts in the first two groups, O's 12 were 0.50 eV (32.1%) off; Si's 36 were 0.20 eV (10.8%) off. As a test of the frozen core, HSE06's shifts between gas molecules were set against all-electron ΔSCF in PySCF: O 1s was, on average over 15 shifts, 0.02 eV (1%) off; Si 2p was, on average over 5 shifts, 0.26 eV (12%) too large. In r²SCAN, a cell of twice the area moved six shifts in three clean stacks by up to 0.04 eV (4% of a shift of 1 eV), and a 4 × 4 mesh of k-points by up to 0.01. A shift between two layers includes this model's interface dipole. Its error can only be judged from the band offsets, which have the functional's own error too. In our DFT code's HSE06 its barrier for holes from Si into amorphous SiO₂, as a mean over its interfaces, is 0.69 eV (15%) under the median of 4 laboratories' measurements. Over this study's defects the size checks average 0.02, 0.03 and 0.07 eV at charges 0, ±1 and ±2 (about 9, 3 and 6% of the initial-state changes), though far-reaching forms have none. At ±3 and ±4, where few have one, the correction for the defect's images averages 0.4 eV (25%). No higher charge has one, so those are the least sure. ", "conventions": "A shift is positive where the binding energy is higher, and counts from a layer's mean line in the clean stack: O 1s from that of the amorphous SiO₂ and Si 2p from that of the Si. A mean line is that of the layer's regular inner atoms, with their mean initial state and the mean screening of up to three of them. A shift's initial-state part is that of the core's Kohn–Sham level in the ground state, and its final-state part is the rest, which comes from how the hole is screened. Each binding energy is calculated as a difference from the same line in a gas, and put on an absolute scale by the measured O 1s at 539.9 eV in H₂O (as given in Huang, J. Chem. Theory Comput., 20, 7990, 2024) and Si 2p at 107.3 eV in SiH₄ (as given in Ozaki, arXiv:1607.05544, 2016). A shift uses no measured value. The valence edge of Si is its bulk's, at the layer's middle in the clean stack, in each functional's own bands, and a crystal's includes spin–orbit coupling. Its distance from this cell's last filled level is our DFT code's, with r²SCAN's for PBEsol. A measurement from the Fermi level is higher by that level's height over the edge. An IAO charge is an atom's charge in our DFT code's intrinsic atomic orbitals, in HSE06, without the hole. Atoms keep their numbers in the clean stack. A depth counts from the plane that divides two layers, which an interface's own atoms can lie on either side of. Both interfaces are Si(001) under SiO₂. Added atoms follow the last. A change is an atom's binding energy with the defect, less its own in the clean stack. Places in Å count from the defect's centre, with z across the layers. A size check is what a cell of twice the area, relaxed again, would add to a line's initial-state part, going by the potential at that atom in our DFT code's HSE06. The values don't include it.", "mean_lines_of_the_clean_stack": [{"line": "Si 2p", "layer": "Si", "inner_atoms": 72, "of_which_a_hole_counts_in_the_mean": 1, "shift_eV": "the zero", "Si 2p binding energy from the valence edge of Si, eV": {"HSE06": 99.15, "r²SCAN": 99.28, "PBEsol": 99.6}, "standard_deviation_of_their_initial_state_shifts_in_PBEsol_eV": 0.08, "slope_of_the_layer's_initial_state_shifts_along_z_in_PBEsol_eV_per_nm": -0.02, "part of the line that is screening by the other layers, in the continuum model, eV": 0.02}, {"line": "Si 2p", "layer": "amorphous SiO₂", "inner_atoms": 17, "of_which_a_hole_counts_in_the_mean": 3, "shift_eV": {"HSE06": 4.18, "r²SCAN": 4.29, "PBEsol": 3.9}, "Si 2p binding energy from the valence edge of Si, eV": {"HSE06": 103.33, "r²SCAN": 103.57, "PBEsol": 103.5}, "standard_deviation_of_their_initial_state_shifts_in_PBEsol_eV": 0.23, "slope_of_the_layer's_initial_state_shifts_along_z_in_PBEsol_eV_per_nm": 0.71, "part of the line that is screening by the other layers, in the continuum model, eV": -0.23}, {"line": "O 1s", "layer": "amorphous SiO₂", "inner_atoms": 27, "of_which_a_hole_counts_in_the_mean": 3, "shift_eV": "the zero", "O 1s binding energy from the valence edge of Si, eV": {"HSE06": 532.31, "r²SCAN": 532.62, "PBEsol": 532.79}, "standard_deviation_of_their_initial_state_shifts_in_PBEsol_eV": 0.16, "slope_of_the_layer's_initial_state_shifts_along_z_in_PBEsol_eV_per_nm": 0.71, "part of the line that is screening by the other layers, in the continuum model, eV": -0.23}], "the_same_atoms_in_the_clean_stack": [{"atom": "O198", "place": "4.2 Å into the amorphous SiO₂ from interface 1", "bonds_angstrom": {"Si117": 1.609, "Si137": 1.611}, "bond_angles_degrees": [147], "iao_charge": -0.93, "O 1s shift, eV": {"HSE06": -0.25, "r²SCAN": -0.24, "PBEsol": -0.25}, "parts_of_PBEsol's_shift_eV": {"initial_state": -0.13, "final_state": -0.12}}, {"atom": "Si135", "place": "3.0 Å into the amorphous SiO₂ from interface 1", "bonds_angstrom": {"O169": 1.604, "O172": 1.612, "O206": 1.624, "O174": 1.625}, "iao_charge": 1.84, "Si 2p shift, eV": {"HSE06": 3.85, "r²SCAN": 3.96, "PBEsol": 3.56}, "parts_of_PBEsol's_shift_eV": {"initial_state": 1.42, "final_state": 2.14}}, {"atom": "O169", "place": "3.6 Å into the amorphous SiO₂ from interface 1", "bonds_angstrom": {"Si122": 1.597, "Si135": 1.604}, "bond_angles_degrees": [163], "iao_charge": -0.92, "O 1s shift, eV": {"HSE06": -0.01, "r²SCAN": 0.0, "PBEsol": -0.01}, "parts_of_PBEsol's_shift_eV": {"initial_state": 0.02, "final_state": -0.03}}], "with_the_defect": [{"charge": "+1", "net_spin_moment_mu_B": 0, "Fermi levels at which our DFT code's HSE06 has it lowest of the charges that stayed at the defect, in eV over the valence edge of Si where that layer comes nearest, in a gap of 1.13 eV": [0.0, 1.0], "place": "4.8 Å into the amorphous SiO₂ from interface 1", "new_bonds_angstrom": {"O198–H209": 1.05}, "atoms_with_a_hole": [{"atom": "O198", "which": "bonded to the added H", "place": "4.2 Å into the amorphous SiO₂ from interface 1", "bonds_angstrom": {"H209": 1.049, "Si137": 1.724, "Si117": 1.724}, "bond_angles_degrees": [106, 115, 139], "iao_charge": -0.79, "O 1s shift, eV": {"HSE06": 2.92, "r²SCAN": 2.88, "PBEsol": 2.71}, "parts_of_PBEsol's_shift_eV": {"initial_state": 2.83, "final_state": -0.12}, "change_eV": {"HSE06": 3.17, "r²SCAN": 3.13, "PBEsol": 2.95}, "parts_of_PBEsol's_change_eV": {"initial_state": 2.96, "final_state": -0.01}, "size_check_eV": 0.0}, {"atom": "Si135", "which": "4.8 Å from the defect's centre", "place": "3.0 Å into the amorphous SiO₂ from interface 1", "bonds_angstrom": {"O169": 1.597, "O172": 1.611, "O174": 1.614, "O206": 1.647}, "iao_charge": 1.84, "Si 2p shift, eV": {"HSE06": 4.57, "r²SCAN": 4.66, "PBEsol": 4.2}, "parts_of_PBEsol's_shift_eV": {"initial_state": 2.08, "final_state": 2.12}, "change_eV": {"HSE06": 0.72, "r²SCAN": 0.7, "PBEsol": 0.64}, "parts_of_PBEsol's_change_eV": {"initial_state": 0.66, "final_state": -0.02}, "size_check_eV": 0.0}, {"atom": "O169", "which": "5.5 Å from the defect's centre", "place": "3.6 Å into the amorphous SiO₂ from interface 1", "bonds_angstrom": {"Si135": 1.597, "Si122": 1.6}, "bond_angles_degrees": [163], "iao_charge": -0.92, "O 1s shift, eV": {"HSE06": 0.54, "r²SCAN": 0.54, "PBEsol": 0.47}, "parts_of_PBEsol's_shift_eV": {"initial_state": 0.5, "final_state": -0.03}, "change_eV": {"HSE06": 0.55, "r²SCAN": 0.54, "PBEsol": 0.49}, "parts_of_PBEsol's_change_eV": {"initial_state": 0.48, "final_state": 0.01}, "size_check_eV": 0.01}], "near_atoms_angstrom": {"H209": [0.0, 0.0, 0.0], "O198": [0.69, 0.57, -0.55], "O168": [-1.11, -0.59, 0.62], "Si117": [-0.22, 1.7, -1.47], "O183": [-1.7, 1.23, -1.06], "Si137": [2.33, 0.08, -0.35], "Si126": [-2.42, 0.09, -0.15], "Si119": [-0.77, -0.87, 2.22], "O193": [2.23, -1.46, 0.11], "O180": [0.61, -1.67, 2.14], "O164": [-0.61, 0.57, 2.88], "Si132": [1.49, -2.54, 1.09], "O153": [2.93, 0.97, 0.85], "O206": [0.25, 3.14, -0.97], "O200": [0.03, 1.51, -3.03], "O166": [-3.1, -1.1, -0.98], "O201": [2.88, 0.39, -1.82], "Si135": [0.97, 4.37, -1.8], "O169": [2.34, 4.85, -1.14]}, "PBEsol's initial-state changes of the near atoms' lines, with no hole, eV": {"O198 1s": 2.96, "O168 1s": 1.87, "Si117 2p": 1.47, "O183 1s": 1.3, "Si137 2p": 1.39, "Si126 2p": 1.25, "Si119 2p": 1.13, "O193 1s": 1.1, "O180 1s": 0.96, "O164 1s": 0.82, "Si132 2p": 0.85, "O153 1s": 1.03, "O206 1s": 1.07, "O200 1s": 0.95, "O166 1s": 0.94, "O201 1s": 0.95}}, {"charge": "−1", "net_spin_moment_mu_B": 0, "Fermi levels at which our DFT code's HSE06 has it lowest of the charges that stayed at the defect, in eV over the valence edge of Si where that layer comes nearest, in a gap of 1.13 eV": [1.0, 1.13], "place": "4.5 Å into the amorphous SiO₂ from interface 1", "new_bonds_angstrom": {"Si135–H209": 1.49}, "atoms_with_a_hole": [{"atom": "O198", "which": "3.0 Å from the defect's centre", "place": "4.2 Å into the amorphous SiO₂ from interface 1", "bonds_angstrom": {"Si137": 1.605, "Si117": 1.637}, "bond_angles_degrees": [149], "iao_charge": -0.93, "O 1s shift, eV": {"HSE06": -1.14, "r²SCAN": -1.11, "PBEsol": -1.07}, "parts_of_PBEsol's_shift_eV": {"initial_state": -0.86, "final_state": -0.21}, "change_eV": {"HSE06": -0.89, "r²SCAN": -0.87, "PBEsol": -0.82}, "parts_of_PBEsol's_change_eV": {"initial_state": -0.73, "final_state": -0.09}, "size_check_eV": 0.01}, {"atom": "Si135", "which": "bonded to the added H", "place": "3.2 Å into the amorphous SiO₂ from interface 1", "bonds_angstrom": {"H209": 1.495, "O172": 1.677, "O174": 1.716, "O169": 1.745, "O206": 1.756}, "iao_charge": 1.53, "Si 2p shift, eV": {"HSE06": 1.7, "r²SCAN": 1.85, "PBEsol": 1.55}, "parts_of_PBEsol's_shift_eV": {"initial_state": -0.35, "final_state": 1.9}, "change_eV": {"HSE06": -2.15, "r²SCAN": -2.11, "PBEsol": -2.01}, "parts_of_PBEsol's_change_eV": {"initial_state": -1.77, "final_state": -0.24}, "size_check_eV": 0.01}, {"atom": "O169", "which": "2.3 Å from the defect's centre", "place": "3.1 Å into the amorphous SiO₂ from interface 1", "bonds_angstrom": {"Si122": 1.565, "Si135": 1.745}, "bond_angles_degrees": [136], "iao_charge": -0.94, "O 1s shift, eV": {"HSE06": -2.73, "r²SCAN": -2.68, "PBEsol": -2.55}, "parts_of_PBEsol's_shift_eV": {"initial_state": -2.21, "final_state": -0.34}, "change_eV": {"HSE06": -2.72, "r²SCAN": -2.68, "PBEsol": -2.54}, "parts_of_PBEsol's_change_eV": {"initial_state": -2.23, "final_state": -0.31}, "size_check_eV": 0.0}], "near_atoms_angstrom": {"H209": [0.0, 0.0, 0.0], "Si135": [-0.57, 0.6, -1.25], "O206": [-1.95, -0.48, -1.06], "O169": [0.82, 1.64, -1.36], "O174": [-0.18, -0.06, -2.78], "O172": [-1.6, 1.92, -1.24], "Si122": [2.28, 1.64, -0.78], "O198": [-0.84, -2.82, -0.31], "Si117": [-1.92, -2.04, -1.27], "O179": [3.0, 0.17, -0.72], "O163": [0.88, 1.26, 2.72], "O153": [1.37, -2.62, 1.1], "O149": [2.36, 2.22, 0.74], "Si137": [0.63, -3.43, -0.11], "O143": [-0.85, -0.78, 3.5], "Si140": [0.59, -0.02, 3.66], "Si141": [1.81, 2.51, 2.2]}, "PBEsol's initial-state changes of the near atoms' lines, with no hole, eV": {"Si135 2p": -1.77, "O206 1s": -2.21, "O169 1s": -2.23, "O174 1s": -1.4, "O172 1s": -1.57, "Si122 2p": -1.23, "O198 1s": -0.73, "Si117 2p": -1.3, "O179 1s": -0.76, "O163 1s": -0.49, "O153 1s": -0.5, "O149 1s": -0.72, "Si137 2p": -0.51, "O143 1s": -0.39, "Si140 2p": -0.39, "Si141 2p": -0.52}}], "agreement_of_the_functionals_on_the_changes": {"margin": 0.1, "all methods": {"on_each_atom's_sign": {"agree": 6, "disagree": 0}, "on_each_pair's_order": {"agree": 15, "disagree": 0}}, "r²SCAN against HSE06": {"on_each_atom's_sign": {"agree": 6, "disagree": 0}, "on_each_pair's_order": {"agree": 15, "disagree": 0}, "mean_difference": 0.005, "mean_absolute_difference_as_percent_of_the_mean_size": 1.7, "mean_absolute_difference_in_changes_between_atoms_as_percent_of_their_mean_size": 1.5}, "PBEsol against HSE06": {"on_each_atom's_sign": {"agree": 6, "disagree": 0}, "on_each_pair's_order": {"agree": 15, "disagree": 0}, "mean_difference": 0.005, "mean_absolute_difference_as_percent_of_the_mean_size": 7.4, "mean_absolute_difference_in_changes_between_atoms_as_percent_of_their_mean_size": 7.1}}, "median minutes for one hole on 32 CPUs, with each functional starting from the last one's orbitals": {"PBEsol": 2.3, "r²SCAN": 3.1, "HSE06": 11.2}, "run_times": ["single points of the ground state in VASP, in PBEsol, then r²SCAN, then HSE06, 3 runs (208 to 209 atoms): 935 to 1,495 s each on 32 vCPUs (AMD EPYC, Intel Xeon).", "single points with a core hole in VASP, in PBEsol, then r²SCAN, then HSE06, 16 runs (208 to 209 atoms): 705 to 1,447 s each on 32 vCPUs (AMD EPYC, Intel Xeon)."]}